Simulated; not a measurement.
{"property": "energy of a planar fault", "host": "Pt", "host_structure": "fcc", "fault": "coherent twin boundary on (1 1 1)", "condition": "+2% of biaxial strain", "series": ["The coherent twin boundary on (1 1 1) in fcc Pt, by biaxial strain"], "definition": "The energy is the excess over the perfect crystal, for each unit of the fault's area. The strain lies in the fault's plane, and the crystal is free along the normal.", "method": "r²SCAN, with plane waves and PAW, in a periodic cell of 16 atoms with no vacuum, and two boundaries in its 36 Å. The stacking defines the structure, so none was searched for. The atoms and the cell relaxed along the normal, keeping the threefold symmetry. The plane waves faded out smoothly about a cutoff of 570 eV, with Gaussian smearing of 0.2 eV, and energies are taken to zero width. It was relaxed on 21×21×2 k-points, and its energy is on 39×39×3. The DFT code's search for lower electronic states ran on each final structure, and included magnetic ones. PBEsol, RPBE and LDA repeated it as single points on r²SCAN's structures, at 330, 330 and 330 eV. The structures were scaled by 0.994 for PBEsol, 1.013 for RPBE and 0.988 for LDA, which brings the pure host to that functional's own volume. There is no spin–orbit coupling, and no vibration or temperature. Neighbours are listed out to 3.40 Å, or to 1.22 times the nearest one's distance if that is more.", "known_errors": "Against measured intrinsic faults in eight fcc metals, three of them from compilations, the median error was 7% (11 mJ/m²) in r²SCAN, 9% in PBEsol and 21% in RPBE. Other stackings weren't checked, nor any hcp metal but Co. Cells half as long again moved 14 faults' energies by 1.2 mJ/m² (0.5%) on average, and at most by 9 (2.5%). A metal's expansion is an estimate, corrected by the finer mesh's stress and a guessed stiffness, and can differ by 0.05 Å from its relaxed structure's. The effect of strain or of carriers hasn't been checked against measurements.", "fault_energy_mJ_per_m2": {"r2SCAN": 201, "PBEsol": 187, "RPBE": 164, "LDA": 195}, "agreement": "The methods agree on the sign. They span 37, or 20% of their mean size.", "at_the_fault_r2SCAN": {"energy_for_each_cell_of_the_plane_meV": 87.8, "area_of_that_cell_ang2": 7.0, "on_the_coarser_mesh_mJ_per_m2": 199, "expansion_along_the_normal_ang": 0.03, "layers_by_cubic_or_hexagonal_stacking": "cccchccccccchccc", "nearest_inequivalent_atoms": [{"element": "Pt", "height_ang": -4.46, "stacking": "cubic", "neighbours_ang": "6 Pt at 2.759, 6 Pt at 2.843", "bader_charge_e": 0.01}, {"element": "Pt", "height_ang": -2.25, "stacking": "cubic", "neighbours_ang": "3 Pt at 2.757, 3 Pt at 2.783, 6 Pt at 2.843", "bader_charge_e": 0.0}, {"element": "Pt", "height_ang": 0.0, "stacking": "hexagonal", "neighbours_ang": "6 Pt at 2.783, 6 Pt at 2.843", "bader_charge_e": -0.02}]}, "perfect_crystal_r2SCAN": {"space_group": "Fm-3m (225)", "unstrained_cell_to_which_the_indices_refer": {"a_ang": 3.942, "b_ang": 3.942, "c_ang": 3.942, "alpha": 90.0, "beta": 90.0, "gamma": 90.0}, "bulk_modulus_at_fixed_shape_and_sites_GPa": 271, "stress_xx_yy_zz_GPa_tension_positive": [5.4, 5.4, 0.0], "atoms": [{"element": "Pt", "neighbours_ang": "6 Pt at 2.763, 6 Pt at 2.843", "bader_charge_e": 0.0}]}, "structure_r2SCAN": {"space_group": "P6_3/mmc (194)", "cell_ang": [[2.843, 0.0, 0.0], [1.421, 2.462, 0.0], [0.0, 0.0, 35.623]], "atoms_ang": ["Pt 0.000 0.000 -0.032", "Pt 2.843 1.641 2.191", "Pt 1.421 0.821 4.411", "Pt 0.000 0.000 6.626", "Pt 2.843 1.641 8.873", "Pt 0.000 0.000 11.121", "Pt 1.421 0.821 13.336", "Pt 2.843 1.641 15.556", "Pt 0.000 0.000 17.779", "Pt 1.421 0.821 20.002", "Pt 2.843 1.641 22.223", "Pt 0.000 0.000 24.437", "Pt 1.421 0.821 26.685", "Pt 0.000 0.000 28.932", "Pt 2.843 1.641 31.147", "Pt 1.421 0.821 33.367"]}, "run_times": ["r²SCAN relaxation of the perfect crystal, in the DFT code (1 atoms): 16 s on 8 vCPUs (AMD EPYC).", "r²SCAN relaxation of a fault, with single points of it and of the perfect crystal, in the DFT code (16 atoms): 1,191 s on 16 vCPUs (Intel Xeon).", "PBEsol search for the perfect crystal's volume, in the DFT code (1 atoms): 5 s on 8 vCPUs (AMD EPYC).", "PBEsol single points on r²SCAN's structures, in the DFT code (16 atoms): 275 s on 16 vCPUs (Intel Xeon 6975P-C).", "RPBE search for the perfect crystal's volume, in the DFT code (1 atoms): 5 s on 8 vCPUs (AMD EPYC).", "RPBE single points on r²SCAN's structures, in the DFT code (16 atoms): 332 s on 16 vCPUs (Intel Xeon 6975P-C).", "LDA search for the perfect crystal's volume, in the DFT code (1 atoms): 4 s on 8 vCPUs (AMD EPYC).", "LDA single points on r²SCAN's structures, in the DFT code (16 atoms): 412 s on 16 vCPUs (Intel Xeon Platinum 8259CL)."]}